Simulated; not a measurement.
{"material": "amorphous SiO₂/largely crystalline HfO₂ with an oxide layer of 75% Ag and 25% Be", "family": "dipole layers between amorphous silica and largely crystalline hafnia", "design": {"dopant": "Be", "codopant": "Ag", "share": 75}, "added_cations_1e14_per_cm2": {"Ag": 5.44, "Be": 1.81}, "method": "Learned potentials made this structure. NEP89 quenched the two films, and PET-MAD relaxed them, and then, with every mass set to 25 u, melted the middle of the stack at 5000 K, held it at 3200 K for 4.5 ps, cooled it to 1400 K in 9 ps and then to 100 K, and relaxed it. r²SCAN at 500 eV (PAW, Γ point, dipole correction) then relaxed it for up to 12 steps, towards 0.12 eV/Å. Atoms tagged 0 stayed where the potentials put them, and those tagged 2 moved as one body. The undoped stacks' and crystalline oxides' values were calculated beforehand in the DFT code, with the same PAW files. A threshold shift is the vacuum step of a blank, which is the same stack with a layer of HfO₂, less this stack's.", "check_against_measurements": "This method missed its check: for six elements, differences between mean shifts were 0.32 V off, where 0.25 was allowed and predicting no change gives 0.44. That supports a large change's direction, and not its size. The other quantities are unchecked. No measured shift was compared for Ag. No measured shift was compared for Be.", "limits": "There is no silicon channel, gate metal or fixed charge, and the layer was put at the interface by hand. The potentials have no explicit long-range electrostatics. PET-MAD's energies favour large dipoles more than r²SCAN's do, so it probably exaggerates differences between layers. The slab's free faces can set its gap. The melt's height is fixed by an assumed volume for each oxide, which the added thickness mostly repeats.", "note": "This is one small glass. Its step scatters from glass to glass by 0.6 to 1.2 V, depending on the layer, so only the mean of many is a prediction. A state's shares are as the DFT code divides it among the atoms, and another division would give other shares.", "zero_of_the_shifts": "The blank only adds HfO₂ to HfO₂, which should shift nothing, yet its vacuum step lies 0.26 ± 0.05 V from that of the stack with no layer, for an unknown cause. So the zero of these shifts is unsure by about that much, and those from the blank were mostly more negative than the measured ones.", "threshold_shift_of_all_cells_V": {"mean": -0.872, "standard_error": 0.078, "cells": 122, "mean_from_the_stack_with_no_layer": -0.612}, "r2SCAN": {"vacuum_step_hafnia_less_silica_eV": -0.29, "slab_gap_eV": 1.602, "highest_filled_state_shares": {"Si": 0.0, "O": 0.41, "Hf": 0.02, "Be": 0.01, "Ag": 0.56}, "lowest_empty_state_shares": {"Si": 0.01, "O": 0.36, "Hf": 0.04, "Be": 0.01, "Ag": 0.57}, "threshold_shift_V": -1.623, "largest_force_left_eV_per_angstrom": 0.09, "dopants": {"Ag": {"effective_coordination_number": 3.06, "oxygen_bond_angstrom": 2.292, "share_of_its_oxygens_on_Si": 0.41, "share_of_its_oxygens_on_Hf": 0.82}, "Be": {"effective_coordination_number": 2.89, "oxygen_bond_angstrom": 1.546, "share_of_its_oxygens_on_Si": 0.67, "share_of_its_oxygens_on_Hf": 0.67}}, "Si_O_Si_bridges": 43, "oxygens_on_one_Si": 10, "O_O_bonds": 0}, "structure_from_the_learned_potentials": {"cell_angstrom": [10.5, 10.5, 28.0], "elements": "Si Si O O O O Si Si O Si Si Si O O Si O O O O O Si Si Si O Si Si O O Si Si O Si O O O O O Si Si O O O O O O O O O O O Si O Si O O O Si O O O Si O O O O O O O O Si Si O O O O O O O O Hf Hf O Hf Hf O O Hf O O Hf Hf O O O Hf O O O O O O O Hf O O Hf Hf Hf Hf O O Hf Hf O O O Hf Hf O O O O O O Hf O O Hf Hf O O O O Hf O O Hf O O O Hf O Hf O O O O Be Ag Be O Ag Ag Ag Ag Ag O", "tags": "0101000101110111110101010110000011101111000110111011010110100001100110101222221122222221122112121212111111122221122122211121221212122111112211111111111111111", "positions_angstrom": [[0.085, 1.847, 6.196], [1.039, 8.173, 9.314], [5.733, 1.923, 8.859], [6.423, 4.564, 14.18], [9.48, 2.924, 5.565], [9.494, 8.159, 6.136], [8.336, 3.964, 6.192], [1.434, 8.757, 12.426], [6.788, 7.422, 5.906], [1.699, 3.061, 13.411], [4.116, 2.814, 11.332], [2.665, 5.225, 15.481], [6.843, 3.628, 5.617], [5.704, 8.566, 12.015], [5.899, 8.415, 10.401], [0.243, 3.389, 12.63], [8.951, 9.567, 10.025], [2.93, 8.313, 12.702], [8.656, 5.58, 6.087], [2.807, 2.826, 12.246], [0.212, 9.227, 6.487], [9.511, 3.07, 11.61], [4.4, 2.756, 8.464], [8.119, 3.795, 12.172], [8.275, 7.118, 6.568], [8.695, 7.985, 9.546], [1.298, 8.868, 10.771], [4.267, 8.167, 5.125], [3.259, 9.254, 5.875], [3.869, 7.798, 8.243], [1.657, 8.867, 5.764], [5.261, 3.991, 5.878], [5.414, 3.624, 11.901], [7.365, 7.714, 10.419], [0.446, 7.637, 13.193], [4.216, 2.88, 5.253], [5.784, 9.844, 9.62], [5.791, 0.867, 10.13], [8.56, 0.571, 10.449], [3.737, 3.328, 9.829], [1.594, 2.156, 5.647], [10.28, 0.24, 6.0], [2.362, 7.375, 8.671], [4.74, 7.637, 9.611], [2.164, 4.398, 14.171], [8.092, 7.309, 8.188], [8.507, 1.411, 9.087], [2.236, 4.479, 16.83], [4.342, 5.157, 15.528], [3.715, 9.208, 7.445], [6.644, 4.469, 12.563], [1.075, 10.119, 13.265], [5.203, 6.975, 5.804], [6.448, 6.026, 12.141], [8.313, 3.641, 7.772], [7.096, 0.847, 11.1], [0.543, 7.374, 14.807], [0.012, 2.103, 7.798], [10.172, 7.292, 9.649], [4.516, 6.73, 7.244], [3.172, 1.799, 5.924], [5.078, 5.465, 5.178], [3.427, 1.845, 7.535], [4.799, 7.183, 14.048], [9.744, 3.51, 10.055], [3.462, 0.288, 5.368], [4.916, 3.97, 7.49], [0.323, 0.594, 16.909], [4.569, 1.25, 11.141], [9.313, 2.744, 8.666], [6.068, 7.355, 13.031], [0.502, 9.185, 8.106], [2.931, 7.955, 17.252], [4.338, 4.251, 21.062], [1.862, 2.496, 22.82], [4.671, 6.001, 22.874], [9.92, 2.493, 22.875], [1.862, 5.998, 22.821], [2.851, 0.492, 16.995], [9.582, 9.322, 17.631], [3.228, 9.498, 21.347], [7.11, 9.499, 22.819], [5.816, 7.747, 22.449], [0.564, 4.243, 22.45], [4.338, 0.749, 21.063], [1.81, 7.748, 20.862], [0.563, 7.744, 22.449], [9.903, 6.357, 15.343], [0.03, 7.312, 17.959], [0.566, 0.744, 22.45], [8.479, 9.496, 21.347], [0.541, 9.566, 18.963], [8.28, 9.331, 19.238], [9.59, 0.745, 21.062], [1.653, 0.001, 15.298], [7.061, 7.744, 20.862], [5.543, 7.821, 16.9], [1.862, 9.496, 22.82], [10.179, 4.301, 17.674], [7.112, 5.999, 22.822], [8.23, 2.549, 19.042], [3.072, 9.58, 19.216], [6.68, 4.401, 18.816], [9.472, 1.403, 11.551], [5.781, 2.606, 18.6], [1.799, 7.789, 18.776], [1.64, 4.086, 18.714], [3.227, 6.0, 21.348], [5.813, 0.747, 22.45], [4.67, 9.497, 22.874], [7.108, 2.496, 22.819], [4.228, 9.445, 17.383], [9.194, 6.004, 17.294], [9.921, 5.994, 22.872], [1.81, 4.247, 20.864], [3.423, 9.398, 15.066], [8.477, 2.494, 21.348], [8.478, 5.995, 21.347], [4.668, 2.5, 22.875], [5.679, 9.469, 18.942], [2.922, 2.546, 19.162], [8.112, 7.848, 17.121], [9.588, 4.243, 21.063], [0.486, 2.302, 18.871], [3.228, 2.499, 21.347], [7.06, 0.746, 20.863], [1.577, 1.874, 14.482], [5.813, 4.248, 22.451], [9.525, 2.247, 17.473], [7.058, 4.248, 20.864], [8.255, 5.957, 19.178], [1.811, 0.749, 20.862], [9.589, 7.746, 21.06], [6.759, 7.748, 18.764], [4.808, 2.521, 14.801], [5.64, 6.029, 18.988], [6.744, 0.781, 18.626], [8.345, 0.508, 17.376], [4.339, 7.749, 21.061], [9.92, 9.494, 22.874], [1.735, 0.724, 18.704], [2.458, 5.914, 19.231], [6.078, 6.436, 15.674], [5.728, 0.353, 16.843], [0.376, 8.814, 15.632], [7.173, 7.532, 14.236], [7.233, 5.16, 16.848], [3.567, 8.18, 14.054], [4.516, 0.538, 14.06], [5.086, 3.96, 14.765], [8.998, 2.392, 15.493], [9.598, 0.845, 13.995], [9.413, 4.348, 14.672], [4.182, 2.588, 17.023], [6.94, 9.636, 15.365], [6.907, 2.026, 15.232], [2.038, 6.707, 15.137]]}, "structure_after_r2SCAN": {"cell_angstrom": [10.5, 10.5, 28.0], "elements": "Si Si O O O O Si Si O Si Si Si O O Si O O O O O Si Si Si O Si Si O O Si Si O Si O O O O O Si Si O O O O O O O O O O O Si O Si O O O Si O O O Si O O O O O O O O Si Si O O O O O O O O Hf Hf O Hf Hf O O Hf O O Hf Hf O O O Hf O O O O O O O Hf O O Hf Hf Hf Hf O O Hf Hf O O O Hf Hf O O O O O O Hf O O Hf Hf O O O O Hf O O Hf O O O Hf O Hf O O O O Be Ag Be O Ag Ag Ag Ag Ag O", "tags": "0101000101110111110101010110000011101111000110111011010110100001100110101222221122222221122112121212111111122221122122211121221212122111112211111111111111111", "positions_angstrom": [[0.085, 1.847, 6.196], [1.027, 8.142, 9.275], [5.733, 1.923, 8.859], [6.382, 4.389, 14.028], [9.48, 2.924, 5.565], [9.494, 8.159, 6.136], [8.336, 3.964, 6.192], [1.393, 8.56, 12.319], [6.788, 7.422, 5.906], [1.666, 2.826, 13.327], [4.042, 2.627, 11.27], [2.665, 5.004, 15.315], [6.843, 3.628, 5.617], [5.672, 8.458, 11.964], [5.933, 8.37, 10.36], [0.21, 3.259, 12.601], [8.949, 9.532, 9.962], [2.874, 8.064, 12.556], [8.656, 5.58, 6.087], [2.703, 2.511, 12.119], [0.212, 9.227, 6.487], [9.496, 2.973, 11.568], [4.4, 2.756, 8.464], [8.067, 3.651, 12.051], [8.275, 7.118, 6.568], [8.712, 7.945, 9.544], [1.263, 8.85, 10.704], [4.267, 8.167, 5.125], [3.259, 9.254, 5.875], [3.869, 7.798, 8.243], [1.657, 8.867, 5.764], [5.261, 3.991, 5.878], [5.352, 3.429, 11.811], [7.4, 7.667, 10.437], [0.381, 7.417, 13.007], [4.216, 2.88, 5.253], [5.885, 9.779, 9.528], [5.799, 0.798, 10.065], [8.546, 0.529, 10.386], [3.677, 3.263, 9.808], [1.594, 2.156, 5.647], [10.28, 0.24, 6.0], [2.362, 7.375, 8.671], [4.75, 7.616, 9.59], [2.248, 4.155, 13.995], [8.092, 7.309, 8.188], [8.489, 1.405, 9.047], [2.15, 4.258, 16.626], [4.33, 4.924, 15.396], [3.715, 9.208, 7.445], [6.582, 4.304, 12.418], [1.014, 9.903, 13.166], [5.203, 6.975, 5.804], [6.366, 5.848, 11.956], [8.313, 3.641, 7.772], [7.088, 0.796, 11.056], [0.503, 7.094, 14.612], [0.012, 2.103, 7.798], [10.179, 7.237, 9.603], [4.516, 6.73, 7.244], [3.172, 1.799, 5.924], [5.078, 5.465, 5.178], [3.427, 1.845, 7.535], [4.761, 6.934, 13.897], [9.779, 3.477, 10.041], [3.462, 0.288, 5.368], [4.916, 3.97, 7.49], [0.247, 0.279, 16.721], [4.518, 1.08, 11.016], [9.313, 2.744, 8.666], [6.015, 7.162, 12.887], [0.502, 9.185, 8.106], [2.856, 7.604, 17.032], [4.242, 3.887, 20.834], [1.766, 2.131, 22.591], [4.574, 5.636, 22.645], [9.824, 2.129, 22.646], [1.766, 5.634, 22.592], [2.789, 0.179, 16.826], [9.508, 8.967, 17.407], [3.132, 9.133, 21.118], [7.014, 9.135, 22.59], [5.72, 7.382, 22.22], [0.468, 3.879, 22.221], [4.242, 0.384, 20.834], [1.714, 7.384, 20.633], [0.467, 7.38, 22.22], [9.89, 6.048, 15.144], [-0.049, 6.965, 17.741], [0.47, 0.38, 22.221], [8.382, 9.132, 21.118], [0.457, 9.21, 18.729], [8.205, 8.947, 19.001], [9.494, 0.381, 20.833], [1.59, -0.259, 15.16], [6.965, 7.38, 20.633], [5.461, 7.51, 16.714], [1.766, 9.132, 22.591], [10.124, 3.952, 17.475], [7.016, 5.635, 22.593], [8.141, 2.186, 18.83], [2.984, 9.221, 18.997], [6.589, 4.055, 18.586], [9.485, 1.315, 11.476], [5.695, 2.263, 18.364], [1.721, 7.431, 18.552], [1.571, 3.742, 18.498], [3.131, 5.636, 21.119], [5.717, 0.382, 22.221], [4.574, 9.133, 22.645], [7.012, 2.132, 22.59], [4.146, 9.104, 17.188], [9.132, 5.647, 17.094], [9.825, 5.63, 22.643], [1.714, 3.883, 20.635], [3.353, 9.123, 14.9], [8.381, 2.13, 21.119], [8.382, 5.631, 21.118], [4.572, 2.136, 22.646], [5.603, 9.139, 18.737], [2.84, 2.201, 18.923], [8.016, 7.467, 16.868], [9.492, 3.878, 20.834], [0.392, 1.954, 18.683], [3.132, 2.135, 21.118], [6.964, 0.382, 20.634], [1.495, 1.653, 14.398], [5.717, 3.884, 22.222], [9.449, 1.906, 17.287], [6.962, 3.884, 20.635], [8.181, 5.605, 18.951], [1.714, 0.385, 20.634], [9.493, 7.382, 20.831], [6.675, 7.413, 18.55], [4.781, 2.299, 14.523], [5.563, 5.683, 18.753], [6.658, 0.451, 18.405], [8.266, 0.165, 17.162], [4.243, 7.385, 20.832], [9.824, 9.13, 22.645], [1.645, 0.384, 18.511], [2.384, 5.563, 19.02], [6.1, 6.163, 15.502], [5.636, 0.026, 16.626], [0.328, 8.51, 15.46], [7.152, 7.306, 14.056], [7.184, 4.794, 16.635], [3.49, 7.883, 13.919], [4.518, 0.244, 13.942], [5.054, 3.74, 14.599], [8.932, 2.075, 15.292], [9.531, 0.491, 13.855], [9.386, 4.041, 14.602], [4.101, 2.24, 16.745], [6.897, 9.362, 15.152], [6.855, 1.718, 14.966], [2.024, 6.465, 14.884]]}, "run_times": ["melt and quench of 2 cells with the learned potential PET-MAD, 64 runs (157 atoms): 2,013 to 5,368 s each on 4 vCPUs (AMD EPYC, Intel Xeon).", "r²SCAN relaxation, 124 runs (157 atoms): 107 to 749 s each on 16 vCPUs (AMD EPYC, Intel Xeon).", "HSE06 single point, 4 runs (157 atoms): 592 to 692 s each on 16 vCPUs (AMD EPYC)."]}